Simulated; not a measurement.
{"formula": "Eu2Au3Al4Si2", "space_group": "Cmmm", "property": "Mössbauer parameters", "of": {"nucleus": "151Eu"}, "method": {"name": "r²SCAN", "program": "dft", "known_error": "In our tests its isomer shifts missed 26 measured ones by 1.3 mm/s on average, of a range of 14."}, "notes": ["The parameters are for atoms at rest. Velocities are for the γ ray of 21.54 keV. The coupling is eQVzz, for the ground level's tabulated quadrupole moment Q of +903 mb (Stone, IAEA, INDC(NDS)-0833, 2021).", "The isomer shift is against EuF₃, from the density at the nucleus by a straight line that is fitted to the measured shifts of 26 sites. It spreads the shifts of Eu(II) about half as widely again as they are measured. For Eu(III) it has held only in oxides and a fluoride. Beside Cl and Br, r²SCAN left that ion partly divalent, and its shift 4 mm/s too low. We haven't compared this nucleus's calculated couplings with measured ones.", "Spin–orbit coupling is left out, which can move the gradients at and beside Eu and Au. In our tests it moved some heavy elements' by next to nothing, and Bi's in Bi₂Se₃ by over half.", "The gradients are those of the magnetic state, whose order, uneven filling of the orbitals or slight distortion can give a site a gradient or an asymmetry that the structure's symmetry forbids.", "In a metal, Eu that is really trivalent or of intermediate valence can come out too nearly divalent, with a shift that is several mm/s too low.", "The remaining notes are on the crystal's structure and ground state.", "r²SCAN puts Eu's filled 4f levels too high, which narrows the gap of a compound of divalent Eu or closes it, and its volume can be 5% too small.", "r²SCAN can choose the wrong magnetic order in a metal."], "structure": {"cell": {"a": 4.181, "b": 24.26, "c": 4.325}, "sites": [["Eu", "4i", 0, 0.1773, 0], ["Au", "2a", 0, 0, 0], ["Au", "4j", 0, 0.3773, 0.5], ["Al", "4i", 0, 0.4375, 0], ["Al", "4j", 0, 0.0603, 0.5], ["Si", "4j", 0, 0.2755, 0.5]], "relaxed_in": "r²SCAN", "starting_structure": "a calculated one, made by putting other elements into a structure from the Materials Project or the Crystallography Open Database and relaxing it with the learned potential PET-OMat"}, "values": {"sites": {"Eu": {"isomer_shift_mm_per_s": -8.6, "quadrupole_coupling_mm_per_s": 6.55, "Vzz_1e21_V_per_m2": 5.21, "asymmetry": 0.01, "Vzz_axis": "along b"}}}, "ground_state": {"method": "r²SCAN", "program": "dft", "energy_above_hull_meV_per_atom": 0, "magnetic_order": "antiferromagnetic"}, "notes_on_the_results": {"notes": ["No hyperfine field is given, since in our tests at Eu and Gd its contact part was 3 to 8 times the whole measured field.", "The remaining notes are on the crystal's structure and ground state.", "Spin–orbit coupling takes the ground state's density of states at the Fermi level from 0.50 to 0.63 per eV per atom."]}, "run_times": {"this_property": ["r²SCAN single point with electric field gradients, 2 runs (22 atoms, spin-polarised): 3.1 min (192 k-points) and 3.9 min (484 k-points) on 16 vCPUs (Intel Xeon)."]}}